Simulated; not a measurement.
{"formula": "La5Ni2Pd5", "space_group": "C2/m", "property": "Bader charges", "method": {"name": "r²SCAN, with Bader's analysis of the density", "program": "our DFT code", "known_error": "In our tests on over 100 crystals, our DFT code's and VASP's mean charges of an element differed by 0.01 e in the median, and by about 0.3 e at most, in perchlorates, where our DFT code's match a calculation with all the electrons."}, "notes": ["Sites are numbered by element in the order of the structure's list, and are given only where an element's atoms differ by 0.05 e or more.", "A Bader charge is not an oxidation state: in a salt it's usually smaller, and in an alloy it also counts how the atoms share the space.", "Our own script averages the atoms' charges, and gives any maximum of the density on a bond between two like atoms of a non-metal or metalloid to those atoms.", "Electrons between the atoms, as in an electride, count as an atom's unless the density has a maximum there."], "structure": {"cell": {"a": 15.504, "b": 4.047, "c": 11.467, "beta": 130}, "sites": [["La", "2a", 0, 0, 0], ["La", "4i", 0.1051, 0, 0.4137], ["La", "4i", 0.199, 0, 0.8199], ["Ni", "4i", 0.3635, 0, 0.7466], ["Pd", "2d", 0, 0.5, 0.5], ["Pd", "4i", 0.2626, 0, 0.3295], ["Pd", "4i", 0.4268, 0, 0.1392]], "relaxed_in": "r²SCAN", "starting_structure": "a calculated one from the Alexandria database"}, "values": {"mean_charges_e": {"La": 1.42, "Ni": -0.63, "Pd": -1.17}, "charges_of_unlike_sites_e": {"La1": 1.46, "La2": 1.44, "La3": 1.39, "Pd1": -1.03, "Pd2": -1.06, "Pd3": -1.34}, "mean_basin_volumes_Å3": {"La": 22.4, "Ni": 17.6, "Pd": 25.7}}, "ground_state": {"method": "r²SCAN", "program": "our DFT code", "energy_above_hull_meV_per_atom": 59, "magnetic_order": "none"}, "run_times": {"this_property": ["Our DFT code, r²SCAN single point with Bader charges (12 atoms, 375 k-points): 32 s on 16 vCPUs (Intel Xeon)."]}}